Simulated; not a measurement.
{"formula": "SmRu2", "space_group": "P6_3/mmc", "property": "Mössbauer parameters", "of": {"nucleus": "99Ru"}, "method": {"name": "r²SCAN", "program": "our DFT code", "known_error": "In our tests its isomer shifts missed 11 measured ones by 0.06 mm/s on average, of a range of 1.9."}, "notes": ["The parameters are for atoms at rest. Velocities are for the γ ray of 89.4 keV. The coupling is eQVzz, for the excited level's tabulated quadrupole moment Q of +231 mb (Stone, IAEA, INDC(NDS)-0833, 2021). A site's number counts its element's sites in the structure's order.", "The hyperfine field rests on the calculated magnetic order, leaves out its orbital and dipolar parts, which can be as large, and isn't given as a value. In our tests on two oxides, with parallel spins, it was 0.9 and 2.9 times the measured one.", "The isomer shift is against Ru metal, from the density at the nucleus by a straight line that is fitted to the measured shifts of 11 sites. Four of those are complex ions, which we calculated in salts of our own choice. We haven't compared this nucleus's calculated couplings with measured ones. Any hyperfine field from the 4f moments of Sm is left out.", "The gradients are those of the magnetic state, whose order, uneven filling of the orbitals or slight distortion can give a site a gradient or an asymmetry that the structure's symmetry forbids.", "The remaining notes are on the crystal's structure and ground state.", "Sm is calculated as trivalent, with its 4f electrons held in the core, so their moment and levels are left out. Its PAW file is pslibrary's, regenerated with an added f projector that was set by agreement with VASP."], "caution": "Some of these results are doubtful; see the notes after them.", "structure": {"cell": {"a": 5.261, "c": 9.059}, "sites": [["Sm", "4f", "1/3", "2/3", 0.0668], ["Ru", "2a", 0, 0, 0], ["Ru", "6h", 0.8306, 0.6612, 0.25]], "relaxed_in": "r²SCAN", "starting_structure": "a calculated one from the Materials Project"}, "values": {"sites": {"Ru1": {"isomer_shift_mm_per_s": 0.01, "quadrupole_coupling_mm_per_s": -0.4, "Vzz_1e21_V_per_m2": -5.21, "asymmetry": 0, "Vzz_axis": "along c", "contact_hyperfine_field_T": null}, "Ru2": {"isomer_shift_mm_per_s": 0.16, "quadrupole_coupling_mm_per_s": null, "contact_hyperfine_field_T": null}}, "mean_isomer_shift_mm_per_s": 0.12}, "ground_state": {"method": "r²SCAN", "program": "our DFT code", "energy_above_hull_meV_per_atom": 0, "magnetic_order_without_4f_moments": "antiferromagnetic", "kind_of_order_is_decided_in_this_method": false}, "notes_on_the_results": {"notes": ["At Ru1 the calculation gives a contact hyperfine field of zero.", "At Ru2 the quadrupole coupling comes out as 0.05 mm/s in size. That isn't given as a value, since a coarser mesh of k-points changes it by 0.04 mm/s.", "At Ru2 the calculation gives a contact hyperfine field of size 7.6 T.", "By Löwdin's projections, Ru1's d orbitals hold 7.33 electrons, and dxy + dx²−y² − (dxz + dyz)/2 − dz² is +0.26, with z along the axis of Vzz. These counts move charge from anions to cations, so they compare only between sites with like neighbours, and to about 0.03 electron. A positive imbalance makes Vzz more positive, but uneven p orbitals, which aren't counted, often outweigh it.", "The remaining notes are on the crystal's structure and ground state.", "Learned potentials relaxed some other structures of this formula and put them higher, and DFT didn't calculate them, so one may still be lower.", "The magnetic order is undecided, since the lowest states are too close to rank with confidence. DFT often gives a metal weak moments, outside its 4f shells, that the real one lacks, so this one's may not be real.", "The ground state leaves out spin–orbit coupling, which is strong on Ru, and can change or remove the moments, and with them the order and any gap."]}, "run_times": {"this_property": ["Our DFT code, r²SCAN single point with electric field gradients, 2 runs (12 atoms, spin-polarised): 56 s (600 k-points) and 66 s (1,008 k-points) on 16 vCPUs (AMD EPYC).", "Our DFT code, r²SCAN single point (12 atoms, 600 k-points, spin-polarised): 63 s on 16 vCPUs (AMD EPYC).", "Together these used 49 vCPU-minutes."]}}